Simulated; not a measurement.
{"series": "RuCl3* → RuCl2* + Cl*, on the clean faces of conductors", "what_changes": "the face", "about": "These values are gathered from the members' own records, and the series may have further members that aren't given here. A pair of members is compared in the methods that have both. The methods disagree on it if two put it in opposite orders, each by more than any stated margin, and it's otherwise too close to tell if one is within that margin. Signs are counted likewise. A percentage is null where the mean size is within the margin. Agreement between methods doesn't show that they're right.", "quantities": [{"quantity": "the reaction's energy, in eV", "methods_and_checks": ["Plane-wave PAW DFT. rev-vdW-DF2 made the structures and vibrations, from starts that learned potentials proposed, and r²SCAN+rVV10, optB88-vdW and RPBE are single points on those structures. optB88-vdW is close kin to rev-vdW-DF2, so their agreement shows little, and RPBE has no dispersion, so it binds large fragments too weakly. A star marks what is adsorbed. Each fragment is alone in its cell on a clean face, where a film that grows is crowded and rough. Energies are electronic, with no zero-point energy unless they say so. Against 9 binding energies of H, O and small molecules on Ru, Rh and Ir, derived from measurements, the mean absolute error was 0.33 eV (29% of the mean size) in rev-vdW-DF2, 0.49 (43%) in r²SCAN+rVV10, 0.33 (29%) in optB88-vdW and 0.29 (25%) in RPBE. In rev-vdW-DF2, all of them were too strong. RPBE's error is mostly that of NH₃ and two alkanes, which it binds too weakly or not at all. In rev-vdW-DF2, 7 differences between them of over 0.2 eV (0.61 on average) were 25% off, and 100% had the right sign. So rev-vdW-DF2 missed our pass mark (0.2 eV and 25%, with differences under 50% off and 85% right in sign). Trends between faces are barely tested. No measured case had a halogen, a precursor or a large ligand, or was on Mo or a compound. In all 26 whole reactions that were checked against tabulated enthalpies (of metal halides, carbonyls and RuO₄), all four methods put the way from the gaseous precursor to the film too far uphill, by a mean 1.6 to 1.9 eV a molecule (47% to 57% of the mean size). Their spread doesn't show this error, and how it's shared among the steps is unknown."], "members": [{"member": "CsCl-type RuSi(110)", "rev-vdW-DF2": -0.17, "r²SCAN+rVV10": -0.21, "optB88-vdW": -0.13, "RPBE": -0.06}, {"member": "Ru(0001)", "rev-vdW-DF2": -0.9, "r²SCAN+rVV10": -1.03, "optB88-vdW": -0.86, "RPBE": -0.96}, {"member": "RuAl(100)", "note": "RuCl3* is 0.34 eV higher in rev-vdW-DF2 in the lowest pose found with no bond past the usual limit.", "rev-vdW-DF2": -0.58, "r²SCAN+rVV10": -0.52, "optB88-vdW": -0.6, "RPBE": -0.74}, {"member": "RuAl(110)", "rev-vdW-DF2": -0.45, "r²SCAN+rVV10": -0.44, "optB88-vdW": -0.47, "RPBE": -0.59}], "agreement": {"margin": 0.05, "all methods but RPBE": {"on_each_member's_sign": {"agree": 4, "disagree": 0}, "on_each_pair's_order": {"agree": 6, "disagree": 0}}, "all methods": {"on_each_member's_sign": {"agree": 4, "disagree": 0}, "on_each_pair's_order": {"agree": 6, "disagree": 0}}, "r²SCAN+rVV10 against rev-vdW-DF2": {"on_each_member's_sign": {"agree": 4, "disagree": 0}, "on_each_pair's_order": {"agree": 6, "disagree": 0}, "mean_difference": -0.025, "mean_absolute_difference_as_percent_of_the_mean_size": 11.4, "mean_absolute_difference_in_changes_between_members_as_percent_of_their_mean_size": 26.7}, "optB88-vdW against rev-vdW-DF2": {"on_each_member's_sign": {"agree": 4, "disagree": 0}, "on_each_pair's_order": {"agree": 6, "disagree": 0}, "mean_difference": 0.01, "mean_absolute_difference_as_percent_of_the_mean_size": 5.7, "mean_absolute_difference_in_changes_between_members_as_percent_of_their_mean_size": 10.3}, "RPBE against rev-vdW-DF2": {"on_each_member's_sign": {"agree": 4, "disagree": 0}, "on_each_pair's_order": {"agree": 6, "disagree": 0}, "mean_difference": -0.0625, "mean_absolute_difference_as_percent_of_the_mean_size": 22.4, "mean_absolute_difference_in_changes_between_members_as_percent_of_their_mean_size": 38.4}}}, {"quantity": "the barrier, as the rise from the reactants to the highest of them, the top and the products, in eV", "methods_and_checks": ["Plane-wave PAW DFT. rev-vdW-DF2 made the structures and vibrations, from starts that learned potentials proposed, and r²SCAN+rVV10, optB88-vdW and RPBE are single points on those structures. optB88-vdW is close kin to rev-vdW-DF2, so their agreement shows little, and RPBE has no dispersion, so it binds large fragments too weakly. A star marks what is adsorbed. Each fragment is alone in its cell on a clean face, where a film that grows is crowded and rough. Energies are electronic, with no zero-point energy unless they say so. Against 15 barriers of small molecules on Ru, Rh, Ir and NiAl, derived from measurements (three are those of functionals that match molecular beams, one of them RPBE), the mean absolute error was 0.41 eV (46% of the mean size) in rev-vdW-DF2, 0.50 (55%) in r²SCAN+rVV10, 0.35 (39%) in optB88-vdW and 0.16 (18%) in RPBE. On average rev-vdW-DF2 put the 7 from the gas 0.56 eV (77%) too low, the 5 splittings on the surface 0.29 eV (31%) too low and the 3 recombinations 0.28 eV (22%) too high. In rev-vdW-DF2, 29 differences between them of over 0.2 eV (0.87 on average) were 58% off, and 86% had the right sign. So rev-vdW-DF2 missed our pass mark (0.2 eV and 25%, with differences under 50% off and 85% right in sign). RPBE met it. Trends between faces are barely tested. No measured case had a halogen, a precursor or a large ligand, or was on Mo or a silicide. In all 26 whole reactions that were checked against tabulated enthalpies (of metal halides, carbonyls and RuO₄), all four methods put the way from the gaseous precursor to the film too far uphill, by a mean 1.6 to 1.9 eV a molecule (47% to 57% of the mean size). Their spread doesn't show this error, and how it's shared among the steps is unknown."], "members": [{"member": "CsCl-type RuSi(110)", "note": "On a rigid slab the saddle has no imaginary mode, so its lowest one is left out of the rates.", "rev-vdW-DF2": 0.35, "r²SCAN+rVV10": 0.35, "optB88-vdW": 0.35, "RPBE": 0.51}, {"member": "Ru(0001)", "note": "On the lowest proposed path DFT found no saddle, and its start relaxed straight to the products.", "rev-vdW-DF2": 0.0, "r²SCAN+rVV10": 0.0, "optB88-vdW": 0.0, "RPBE": 0.0}, {"member": "RuAl(100)", "note": "The Ru–Cl distance is already 2.97 Å in the minimum before this saddle, as such a bond is stretched in the reactant too. RuCl3* is 0.34 eV higher in rev-vdW-DF2 in the lowest pose found with no bond past the usual limit.", "rev-vdW-DF2": 0.01, "r²SCAN+rVV10": 0.05, "optB88-vdW": 0.01, "RPBE": 0.0}, {"member": "RuAl(110)", "rev-vdW-DF2": 0.12, "r²SCAN+rVV10": 0.17, "optB88-vdW": 0.1, "RPBE": 0.05}], "agreement": {"margin": 0.05, "all methods but RPBE": {"on_each_member's_sign": {"agree": 2, "disagree": 0, "too_close_to_tell": 2}, "on_each_pair's_order": {"agree": 5, "disagree": 0, "too_close_to_tell": 1}}, "all methods": {"on_each_member's_sign": {"agree": 1, "disagree": 0, "too_close_to_tell": 3}, "on_each_pair's_order": {"agree": 3, "disagree": 0, "too_close_to_tell": 3}}, "r²SCAN+rVV10 against rev-vdW-DF2": {"on_each_member's_sign": {"agree": 2, "disagree": 0, "too_close_to_tell": 2}, "on_each_pair's_order": {"agree": 5, "disagree": 0, "too_close_to_tell": 1}, "mean_difference": 0.0225, "mean_absolute_difference_as_percent_of_the_mean_size": 18.8, "mean_absolute_difference_in_changes_between_members_as_percent_of_their_mean_size": 16.4}, "optB88-vdW against rev-vdW-DF2": {"on_each_member's_sign": {"agree": 2, "disagree": 0, "too_close_to_tell": 2}, "on_each_pair's_order": {"agree": 5, "disagree": 0, "too_close_to_tell": 1}, "mean_difference": -0.005, "mean_absolute_difference_as_percent_of_the_mean_size": 4.2, "mean_absolute_difference_in_changes_between_members_as_percent_of_their_mean_size": 5.2}, "RPBE against rev-vdW-DF2": {"on_each_member's_sign": {"agree": 1, "disagree": 0, "too_close_to_tell": 3}, "on_each_pair's_order": {"agree": 3, "disagree": 0, "too_close_to_tell": 3}, "mean_difference": 0.02, "mean_absolute_difference_as_percent_of_the_mean_size": 50.0, "mean_absolute_difference_in_changes_between_members_as_percent_of_their_mean_size": 60.3}}}]}